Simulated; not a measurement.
{"formula": "PbWO4", "space_group": "I4_1/a", "property": "the elastic constants, and the bulk, shear and Young's moduli", "method": {"name": "small strains, starting from the crystal as relaxed in AM05", "program": "VASP 6.6.1", "run_in": "AM05", "as_run": ["VASP strained the relaxed crystal, in AM05."], "in_general": "The cell is strained slightly along each independent direction, its atoms are relaxed, and the elastic constants are read from the stresses, in the ground state's own method and magnetic order. The moduli are Hill's means for a dense polycrystal at 0 K. They say how a perfect crystal gives at first, and nothing of when it yields or breaks. Our DFT code, VASP or ABINIT gives the forces and stresses, and our own scripts fit the constants to them. Outside our DFT code they also relax the atoms, and they correct VASP's stress for its cutoff."}, "notes": ["VASP strained the relaxed crystal, in AM05."], "values": {"bulk_modulus_in_GPa": 68, "shear_modulus_in_GPa": 24, "Young's_modulus_in_GPa": 65}, "structure": {"origin_choice": 2, "cell": {"a": 5.482, "c": 12.049}, "sites": [["Pb", "4a", 0, 0.25, 0.125], ["W", "4b", 0, 0.25, 0.625], ["O", "16f", 0.1413, 0.0175, 0.7072]], "relaxed_in": "AM05", "starting_structure": "a measured one from the Crystallography Open Database"}, "notes_on_the_results": {"notes": ["Elastic constants in GPa (atoms relaxed under strains of about 1%, x along a and y in the plane of a and b): C₁₁ = 106, C₁₂ = 62.2, C₁₃ = 49.0, C₃₃ = 89.3, C₄₄ = 22.3, C₆₆ = 36.6, C₁₆ = −11.2.", "A polycrystal, by Hill's mean: bulk modulus 68.5 GPa, shear modulus 24.4 GPa, Young's modulus 65.5 GPa, Poisson's ratio 0.34."]}, "run_times": {"this_calculation": ["The learned potential PET-OMat, finite-difference Hessian to precondition DFT's relaxation, 5 runs (12 atoms): 9 to 12 s each on 4 vCPUs (AMD EPYC), summing to 52 s.", "VASP, AM05 relaxation in a fixed cell for the elastic constants, 5 runs (12 atoms, 128 k-points): from 92 s (2 steps) to 13 min (7 steps) on 16 vCPUs (AMD EPYC), summing to 41 min.", "Together these used 11 vCPU-hours."]}}